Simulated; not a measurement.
{"formula": "K3FeO2", "space_group": "P4_12_12", "property": "band gap and magnetic moments under pressure", "method": {"name": "r²SCAN, from cells of slightly less and more volume with the shape and atoms relaxed, at 0 K", "program": "dft", "known_error": "In our tests of r²SCAN on nine mostly stiff crystals without moments, the gap's dE/d ln V was on average 1.0 eV from the measured one and its dE/dP 7 meV per GPa, though a soft crystal's error per GPa can be many times that, and those tests say nothing of a magnet's slopes."}, "notes": ["The remaining notes are on the crystal's structure and ground state.", "A real form can lie above another if it is made at high pressure or temperature. DFT can also misrank two forms, as r²SCAN puts rutile above anatase, and hcp Co above bcc.", "r²SCAN can choose the wrong magnetic order, or give one to a crystal that really has none.", "r²SCAN puts the magnetic metals Cr, Fe and Co too low in energy beside many of their compounds, so this crystal's energy above the hull may be too high."], "caution": "Some of these results are doubtful; see the notes after them.", "values": {"gap_slope_with_pressure_meV_per_GPa": null, "gap_slope_with_log_volume_eV": null, "least_direct_gap_slope_with_log_volume_eV": null, "log_moment_slope_with_log_volume": null, "hydrostatic_bulk_modulus_GPa": null}, "structure": {"cell": {"a": 6.087, "c": 14.367}, "sites": [["K", "4a", 0.0112, 0.0112, 0], ["K", "8b", 0.0041, 0.4962, 0.625], ["Fe", "4a", 0.5002, 0.5002, 0], ["O", "8b", 0.2053, 0.2064, 0.2477]], "relaxed_in": "r²SCAN", "starting_structure": "a measured one from the Crystallography Open Database"}, "ground_state": {"method": "r²SCAN", "program": "dft", "energy_above_hull_meV_per_atom": 36, "band_gap_eV": 1.89, "magnetic_order": "antiferromagnetic"}, "notes_on_the_results": {"notes": ["Under pressure the structure rearranges, with atoms moving by up to 0.17 Å, so the numbers that follow may be far off, and don't count as results. With 2% less and more volume (steps of 0.02 in ln V), and the shape and atoms relaxed, in the same magnetic order, the pressure changes by +0.47 and −0.54 GPa, which is a bulk modulus of 25.2 GPa. Each 1% of volume changes a by 0.19% and c by 0.62%. The r²SCAN gap changes by +55 meV when squeezed and by −39 meV when stretched. Those make no single slope. The squeezed side alone gives a dE/d ln V of −2.74 eV and the stretched side −1.96, and neither counts as a result. The least direct gap changes by +55 meV when squeezed and by −40 meV when stretched. Those make no single slope. The squeezed side alone gives a dE/d ln V of −2.74 eV and the stretched side −1.98, and neither counts as a result. The integral of the spin density's size, which is 0.58 μB per atom, changes by −0.35% when squeezed and by +0.34% when stretched, so d ln m/d ln V is 0.17.", "Its elastic constants didn't settle whether the structure is mechanically stable, and these results are for it with its symmetry kept.", "The remaining notes are on the crystal's structure and ground state.", "Another structure of this formula, one built by analogy with a form of K₃CoO₂, in space group Pnma, lies 11 meV per atom below the crystal.", "Without a U, the gap in r²SCAN of a compound with moments on an open d shell can be several times too narrow."]}, "run_times": {"this_property": ["r²SCAN relaxation in a fixed cell, 5 runs (24 atoms, 72 k-points, spin-polarised): from 46 s (1 step) to 1.8 min (6 steps) on 16 vCPUs (AMD EPYC), summing to 6.8 min.", "r²SCAN single point with band energies, 3 runs (24 atoms, 72 k-points, bands at 32 k-points, spin-polarised): 41 to 56 s each on 16 vCPUs (AMD EPYC), summing to 2.5 min.", "Together these used 2.5 vCPU-hours."]}}